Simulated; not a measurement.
{"formula": "Sr3Ca2Si2N6", "space_group": "C2/c", "property": "spin–orbit splittings at the band edges", "method": {"name": "r²SCAN with spin–orbit coupling", "program": "dft", "known_error": "In our tests on 11 semiconductors with no atom heavier than tellurium, r²SCAN's split-off energies were typically 5% under the measured ones (in Carrier and Wei, arXiv:cond-mat/0403409), while its gaps are usually too narrow, and its spin splittings have had only one test against measurement (Sakano et al., arXiv:1205.3005)."}, "notes": ["The bands, and so the gap, were made self-consistent with spin–orbit coupling, with no atom moved.", "The crystal has an inversion, which with time reversal keeps every level twofold, so no band's spins are split.", "Coordinates of k are in the reciprocal axes of the conventional cell.", "The remaining notes are on the crystal's structure and ground state.", "The gap in r²SCAN is typically 20 to 30% too narrow, by our tests."], "structure": {"cell": {"a": 9.923, "b": 6.396, "c": 13.016, "beta": 101.28}, "sites": [["Sr", "4e", 0, 0.1101, 0.25], ["Sr", "8f", 0.0607, 0.2371, 0.9959], ["Ca", "8f", 0.1535, 0.4229, 0.7166], ["Si", "8f", 0.2219, 0.3626, 0.4228], ["N", "8f", 0.0602, 0.4558, 0.371], ["N", "8f", 0.1579, 0.0662, 0.6516], ["N", "8f", 0.2196, 0.0802, 0.4404]], "relaxed_in": "r²SCAN", "starting_structure": "a guess, made by putting other elements into another crystal's structure, and relaxing or resizing it with learned potentials"}, "values": {"r²SCAN_gap_without_the_coupling_eV": 2.21, "r²SCAN_gap_with_the_coupling_eV": 2.21, "valence_top_at": "zone-boundary point k = (1, 0, 0)", "conduction_bottom_at": "Γ", "valence_spin_splitting_meV": 0, "valence_spin_splitting_coefficient_α_eV_Å": 0, "conduction_spin_splitting_meV": 0, "conduction_spin_splitting_coefficient_α_eV_Å": 0}, "ground_state": {"method": "r²SCAN", "program": "dft", "energy_above_hull_meV_per_atom": 0, "magnetic_order": "none"}, "notes_on_the_results": {"notes": ["Without the coupling, neither edge is a threefold level that lies clear of the other bands, so no split-off energy is given."]}, "run_times": {"this_property": ["r²SCAN+SOC single point with band energies (26 atoms, 30 k-points, with a search for the band edges over many further k-points): 78 s on 16 vCPUs (AMD EPYC)."]}}